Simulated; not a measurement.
{"material": "amorphous Ti₅₄Nb₄₀Hf₆ oxide", "family": "amorphous high-κ oxides", "design": {"base": "Ti", "second": "Nb", "second_percent": 40, "third": "Hf", "third_percent": 6, "fourth": null, "fourth_percent": 0, "nitrogen": 0}, "nominal_atomic_percent": {"Hf": 1.88, "Nb": 12.5, "O": 68.75, "Ti": 16.88}, "method": "The learned potential PET-MAD-S 1.6 cooled 6 melts of about 99 atoms (starting temperature 3300 to 4100 K) at 72 to 89 K/ps, with its pressure corrected to DFT's, to 45% of their starting temperature, and then to 300 K in a few ps. r²SCAN+rVV10 then relaxed each glass's atoms and volume at 0 K. Springs kept the hot anions from pairing. So fast a quench leaves more disorder than a real glass has, and the composition may really crystallise or unmix. VASP then calculated the cells in r²SCAN+rVV10 at one k-point, without spin. A learned potential proposes how the ions follow a strain or a field, and directions in which it slides are pinned. That can leave one cell's modulus a fifth too high. The moduli are Voigt's averages, an upper bound. Neighbours are counted within 1.32 times the cation's usual distance to its three nearest anions, and their means are over the cations. The mean bond length averages each kind of bond's median. The formation energy is from the elements' crystals and molecules, with no correction. The electrons' responses are plain r²SCAN's. The spectrum is of independent electrons on a finer mesh, with the empty bands raised by HSE06's shift. Tauc's line is fitted where α is 30,000 to 200,000 per cm, and no gap is given where it ends well below the cells' lowest transitions. The index is at 633 nm, from ε∞ in a finite field, with that spectrum's dispersion.", "check_against_measurements": {"summary": "Against measurements on dense films and bulk glasses of oxides and oxynitrides, this method's mean error, and its root-mean-square error in a change, were: density 1% low and 5% (45 cases); Young's modulus 18% low and 21% (29 cases); index 1% high and 3% (34 cases); dielectric constant κ 3% low and 37% (76 cases); Tauc gap 13% low and 23% (31 cases, and 1 with no value). Over amorphous materials of all sorts, they were 1% high and 2% for 50 bond lengths, and 1% high and 13% for 53 coordination numbers. No formation energy or thermal conductivity was compared.", "properties": {"density": {"bar": "met", "least_change_taken_as_resolved": "12%"}, "Young's modulus": {"bar": "missed, with an error in a change of 21% (23% among films), against a bar of 11% and 64% for predicting no change", "least_change_taken_as_resolved": "26%"}, "refractive index": {"bar": "missed, with an error in a change of 4.1% among films, against a bar of 3.5% and 19% for predicting no change", "least_change_taken_as_resolved": "7%"}, "dielectric constant κ": {"bar": "missed, with an error in a change of 37% (45% among films), against a bar of 15% and 90% for predicting no change", "least_change_taken_as_resolved": "57%"}, "Tauc gap": {"bar": "missed, with an error in a change of 23%, against a bar of 9% and 39% for predicting no change", "least_change_taken_as_resolved": "26%"}, "mean bond length": {"bar": "missed, with an error in a change of 2.7% among films, against a bar of 2% and 22% for predicting no change", "least_change_taken_as_resolved": "4%"}, "mean coordination number": {"bar": "missed, with an error in a change of 13% (15% among films), against a bar of 10% and 69% for predicting no change", "least_change_taken_as_resolved": "17%"}}}, "density_g_per_cm3": {"mean": 4.55, "standard_error": 0.033, "cells": 6}, "youngs_modulus_gpa": {"mean": 104.265, "standard_error": 3.711, "cells": 4}, "refractive_index": {"mean": 2.322, "standard_error": 0.015, "cells": 4}, "static_dielectric_constant": {"mean": 27.158, "standard_error": 1.063, "cells": 4}, "tauc_gap_ev": {"mean": 4.042, "standard_error": 0.059, "cells": 4}, "mean_coordination": {"mean": 5.758, "standard_error": 0.068, "cells": 6}, "mean_bond_length_angstrom": {"mean": 1.966, "standard_error": 0.008, "cells": 6}, "formation_energy_ev_per_atom": {"mean": -3.118, "standard_error": 0.008, "cells": 6}, "neighbours": {"Hf": {"O": {"number": 6.545, "median_distance_angstrom": 2.093}}, "Nb": {"O": {"number": 5.851, "median_distance_angstrom": 1.98}}, "O": {"Hf": {"number": 0.176, "median_distance_angstrom": 2.093}, "Nb": {"number": 1.059, "median_distance_angstrom": 1.98}, "Ti": {"number": 1.384, "median_distance_angstrom": 1.939}}, "Ti": {"O": {"number": 5.604, "median_distance_angstrom": 1.939}}}, "spectrum": {"note": "Near and below the gap it includes the defect states that so fast a quench leaves.", "photon_energy_ev": [3.0, 3.5, 4.0, 4.5, 5.0, 5.5, 6.0, 6.5, 7.0], "epsilon_2": [0.0, 0.0, 0.02, 0.909, 3.565, 5.906, 6.793, 6.542, 5.996]}, "notes_on_the_results": {"remarks": ["Cell 1 gave no elastic constants. They came out unstable, which this method's noise can cause.", "Cell 5 gave no elastic constants. They came out unstable, which this method's noise can cause.", "HSE06's highest filled and lowest empty levels at Γ, which may be a defect's, lie 4.09, 4.01, 3.91, 4.09 eV apart in the cells. It puts the six levels on each side of the gap 1.14 eV further apart, on average, than r²SCAN does.", "Tauc's line is fitted to the cells' mean r²SCAN spectrum of independent electrons, raised by that much, where α is 30,000 to 200,000 cm⁻¹. α first reaches 10,000 cm⁻¹ at 4.20 eV and 100,000 cm⁻¹ at 4.60 eV.", "The cells' own indices are 2.353, 2.290, 2.306, 2.339, and those cells' mean density is 4.536 g/cm³."]}, "run_times": ["melt and quench on the learned potential PET-MAD-S 1.6, 6 runs (96 to 103 atoms): 3,403 to 3,960 s each on 4 vCPUs (Intel Xeon).", "r²SCAN+rVV10 relaxation in VASP, 6 runs (96 to 103 atoms): 485 to 1,442 s each on 16 vCPUs (AMD EPYC).", "r²SCAN response to a field in VASP, 4 runs (96 to 103 atoms): 1,261 to 1,873 s each on 16 vCPUs (AMD EPYC, Intel Xeon).", "r²SCAN+rVV10 force constants in VASP, 4 runs (96 to 103 atoms): 577 to 1,948 s each on 16 vCPUs (AMD EPYC, Intel Xeon).", "r²SCAN+rVV10 elastic constants in VASP, with no result, 2 runs: 1,103 to 1,475 s each on 16 vCPUs (AMD EPYC).", "HSE06 levels in VASP, 4 runs (96 to 103 atoms): 173 to 330 s each on 16 vCPUs (AMD EPYC, Intel Xeon).", "r²SCAN optical spectrum in VASP, 4 runs (96 to 103 atoms): 682 to 1,470 s each on 16 vCPUs (AMD EPYC, Intel Xeon).", "r²SCAN+rVV10 elastic constants in VASP, 4 runs (96 to 103 atoms): 1,198 to 2,213 s each on 16 vCPUs (AMD EPYC, Intel Xeon)."]}